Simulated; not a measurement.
{"formula": "BaCaAg2P2", "space_group": "P-3m1", "property": "lattice thermal conductivity", "of": {"temperature_K": 300}, "method": {"name": "the phonons' Boltzmann equation with three-phonon, four-phonon and isotope scattering, and wave-like tunnelling between branches, on forces from r²SCAN", "program": "The DFT code, phono3py 4.13 and FourPhonon 1.3, with our own scripts for the force constants", "known_error": "In our test of r²SCAN near 300 K on 44 crystals that are bonded in three dimensions, it lay typically 13% above single crystals' measured values and 50% above polycrystals', and one in ten was off by a factor of 2."}, "notes": ["Ba and Ca are ordered here on sites with like surroundings, over which a real sample may mix them at random. The conductivity is the ordered model's. Scattering by disorder is left out, so the disordered alloy's may be several times lower, above all where it mixes unlike masses.", "The conductivity is a mean over directions, for the perfect lattice as it is at 0 K, whether or not that survives to this temperature.", "The force constants were fitted to the forces in 124 randomly displaced supercells, with Born charges found by perturbation theory with r²SCAN.", "The strongest bonds set the cubic forces' share, which says little of a loosely held atom.", "The carriers' medians are weighted by the heat that each mode carries, and that of the free path needn't be the product of the other two. These medians follow whichever modes still carry the heat, so more scattering can raise them.", "Branches are counted from the lowest at each wavevector.", "The phonons' mesh has 2,025 wavevectors, and a listed mode's share of the heat is that of all its equivalent wavevectors together. The modes nearest Γ also stand for the longer waves that the mesh misses, so their shares, and those of the lowest frequencies, depend on the mesh.", "Tunnelling between branches is in the conductivity, and is left out of the shares of the heat and of the medians.", "Wavevectors q are in the reciprocal axes of the conventional cell."], "caution": "The crystal's structure or ground state is in some doubt; see the notes after the results.", "values": {"conductivity_W_per_m_K": 2.6, "conductivity_by_axis_W_per_m_K": {"a": 3.0, "b": 3.0, "c": 1.9}, "isotopically_pure_conductivity_W_per_m_K": 2.6, "conductivity_in_100_nm_grains_W_per_m_K": 2.0, "conductivity_by_axis_within_one_100_nm_grain_W_per_m_K": {"a": 2.3, "b": 2.3, "c": 1.4}, "frequency_below_which_heat_is_carried_in_100_nm_grains_cm-1": {"50%": 67, "90%": 141}, "percent_of_heat_by_the_lowest_three_branches_in_100_nm_grains": 52, "lattice_thermal_diffusivity_mm2_per_s": 1.5, "isochoric_heat_capacity_MJ_per_m3_K": 1.69, "heat_carriers": {"median_free_path_nm": 15, "median_speed_km_per_s": 1.9, "median_lifetime_ps": 7.5, "percent_of_heat_capacity_that_carries_half_the_heat": 2.1}, "frequency_below_which_heat_is_carried_cm-1": {"50%": 55, "90%": 118}, "percent_of_heat_by_frequency_cm-1": {"0 to 25": 15, "25 to 50": 28, "50 to 75": 26, "75 to 100": 17, "100 to 125": 5, "125 to 150": 2, "150 to 175": 1, "175 to 200": 1, "200 to 225": 0, "over 225": 5}, "percent_of_heat_by_branch": {"1": 16, "2": 19, "3": 26, "4": 8, "5": 8, "6": 5, "7 to 18": 18}, "modes_that_carry_the_most_heat": [{"branch": 3, "at": "q = (1/15, 0, 0)", "equivalent_wavevectors": 6, "frequency_cm-1": 29, "speed_km_per_s": 4.8, "lifetime_ps": 31, "percent_of_heat": 5.0}, {"branch": 2, "at": "q = (1/15, 0, 0)", "equivalent_wavevectors": 6, "frequency_cm-1": 16, "speed_km_per_s": 2.7, "lifetime_ps": 54, "percent_of_heat": 2.7}, {"branch": 3, "at": "q = (0, 0, 1/9)", "equivalent_wavevectors": 2, "frequency_cm-1": 17, "speed_km_per_s": 3.7, "lifetime_ps": 92, "percent_of_heat": 2.2}, {"branch": 3, "at": "q = (0, 1/15, 1/9)", "equivalent_wavevectors": 6, "frequency_cm-1": 31, "speed_km_per_s": 4.2, "lifetime_ps": 20, "percent_of_heat": 1.9}, {"branch": 3, "at": "q = (1/15, 1/15, 1/9)", "equivalent_wavevectors": 12, "frequency_cm-1": 50, "speed_km_per_s": 4.1, "lifetime_ps": 12, "percent_of_heat": 1.8}, {"branch": 3, "at": "q = (1/15, 0, 1/9)", "equivalent_wavevectors": 6, "frequency_cm-1": 34, "speed_km_per_s": 4.6, "lifetime_ps": 15, "percent_of_heat": 1.7}, {"branch": 3, "at": "q = (1/15, 1/15, 0)", "equivalent_wavevectors": 6, "frequency_cm-1": 48, "speed_km_per_s": 4.3, "lifetime_ps": 17, "percent_of_heat": 1.5}, {"branch": 1, "at": "q = (1/15, 0, 0)", "equivalent_wavevectors": 6, "frequency_cm-1": 14, "speed_km_per_s": 2.4, "lifetime_ps": 37, "percent_of_heat": 1.5}], "heat_capacity_weighted_anharmonic_linewidth_percent_of_frequency": 2.0, "cubic_forces_at_classical_thermal_displacements_percent_of_harmonic": 22, "four_phonon_percent_of_heat_carrying_phonons_scattering": 11, "tunnelling_percent_of_conductivity": 4}, "structure": {"cell": {"a": 4.416, "c": 8.282}, "sites": [["Ba", "1a", 0, 0, 0], ["Ca", "1b", 0, 0, 0.5], ["Ag", "2d", "1/3", "2/3", 0.2839], ["P", "2d", "1/3", "2/3", 0.7288]], "relaxed_in": "r²SCAN", "starting_structure": "a calculated one from the Alexandria database"}, "ground_state": {"method": "r²SCAN", "program": "dft", "energy_above_hull_meV_per_atom": 11, "magnetic_order": "none"}, "notes_on_the_results": {"notes": ["The conductivity would be 14% higher without four-phonon scattering, and 1% lower in the relaxation-time approximation.", "Our own correction for the longest sound waves, which phono3py's mesh samples poorly, gives 9% of the conductivity.", "The grains' walls are taken to scatter every phonon. The conductivity in grains includes 0.11 W/(m K) of tunnelling, which was calculated again with the walls' scattering added to the modes' widths. The values by axis within one grain include tunnelling.", "Tunnelling isn't calculated again for the mean values without four-phonon scattering and with one isotope of each element, but is held at 0.11 W/(m K).", "By the fitted force constants, the lowest optical mode at Γ is 77 cm⁻¹, moving the atoms mostly perpendicular to c, with 86% of its kinetic energy on Ag and 14% on P; and the lowest mode of the waves that double the cell, at A, is 44 cm⁻¹, moving the atoms mostly perpendicular to c, with 58% of its kinetic energy on Ba and 33% on Ag. A mode can be low because its atoms are heavy, so these shares needn't show which atom is held most loosely.", "A separate calculation of its harmonic spectrum, by frozen waves, found no imaginary mode at its own wavevectors.", "The remaining notes are on the crystal's structure and ground state.", "In r²SCAN, a gap as narrow as this crystal's is often half the real one, or less."]}, "run_times": {"this_property": ["Drawing of randomly displaced supercells: 1 s on 4 vCPUs (Intel Xeon).", "r²SCAN single point, 126 runs: from 8 s (18 atoms, 48 k-points) to 34 s (30 atoms, 60 k-points) on 16 vCPUs, summing to 38 min.", "r²SCAN single point, 2 runs (18 atoms, 36 k-points): 12 to 13 s each on 4 vCPUs (AMD EPYC).", "r²SCAN DFPT permittivity and Born charges with their ground state (6 atoms, 375 k-points, further k-points of its own for the field's response): 30 s on 16 vCPUs (AMD EPYC).", "phono3py and FourPhonon, phonon Boltzmann transport with three-phonon scattering and randomly sampled four-phonon processes, after a fit of force constants to given forces (6 atoms, 2,025 three-phonon q-points): 4.0 min on 16 vCPUs (AMD EPYC).", "Together these used 11 vCPU-hours."]}}